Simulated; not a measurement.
{"formula": "Y4NiRu2", "space_group": "R-3m", "property": "electric field gradients and quadrupole couplings", "method": {"name": "r²SCAN", "program": "our DFT code", "known_error": "In our tests on 74 crystals, 83 quadrupole couplings of various elements lay typically 10% from the measured ones, and within 25% four times in five, though small ones can be far off."}, "notes": ["The gradients are for atoms at rest. Vzz is the tensor's principal value of largest size. A coupling is the size of eQVzz/h, for the isotope's tabulated quadrupole moment Q (Stone, IAEA, INDC(NDS)-0833, 2021). A site's number counts its element's sites in the structure's order.", "The gradient at Ni is less sure than the known error says. In our repeats of gradients over 0.3 × 10²¹ V/m² that passed our other checks, our DFT code's and VASP's sizes differed by over a quarter at 17 of 48 sites of Ni and 12 of 44 of Ir, against 4% of all others."], "caution": "Some of these results are doubtful; see the notes after them.", "structure": {"cell": {"a": 4.769, "c": 23.425}, "sites": [["Y", "6c", 0, 0, 0.1256], ["Y", "6c", 0, 0, 0.3761], ["Ni", "3a", 0, 0, 0], ["Ru", "6c", 0, 0, 0.2525]], "relaxed_in": "r²SCAN", "starting_structure": "a calculated one from the Alexandria database"}, "values": {"sites": {"Y1": {"Vzz_1e21_V_per_m2": -3.52, "asymmetry": 0.0}, "Y2": {"Vzz_1e21_V_per_m2": 3.06, "asymmetry": 0.0}, "Ni": {"Vzz_1e21_V_per_m2": 0.11, "asymmetry": 0.0, "Vzz_axis": "along c (towards a neighbouring Y)", "isotope": "61Ni", "quadrupole_coupling_size_MHz": 0.447, "highest_NQR_line_MHz": 0.223}, "Ru": {"Vzz_1e21_V_per_m2": -0.81, "asymmetry": 0.0, "isotope": "101Ru", "quadrupole_coupling_size_MHz": 9.02, "highest_NQR_line_MHz": 2.71}}}, "ground_state": {"method": "r²SCAN", "program": "our DFT code", "energy_above_hull_meV_per_atom": 55, "magnetic_order": "none"}, "notes_on_the_results": {"notes": ["At Ni, a coarser mesh of k-points changes the gradient by 19%.", "By Löwdin's projections, Ni's d orbitals hold 8.92 electrons, and dxy + dx²−y² − (dxz + dyz)/2 − dz² is 0.00, with z along the axis of Vzz. These counts move charge from anions to cations, so they compare only between sites with like neighbours, and to about 0.03 electron. A positive imbalance makes Vzz more positive, but uneven p orbitals, which aren't counted, often outweigh it.", "At Y1, Y2 and Ru, a coarser mesh of k-points may change the gradient by up to a quarter, or by 0.04 × 10²¹ V/m² where it is small."]}, "run_times": {"this_property": ["Our DFT code, r²SCAN single point with electric field gradients (7 atoms, 2,916 k-points): 15 s on 16 vCPUs (AMD EPYC).", "Our DFT code, r²SCAN single point with electric field gradients (7 atoms, 1,323 k-points): 20 s on 4 vCPUs (AMD EPYC).", "Our DFT code, r²SCAN single point (7 atoms, 784 k-points): 17 s on 4 vCPUs (AMD EPYC).", "Together these used 6.5 vCPU-minutes."]}}